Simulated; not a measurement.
{"formula": "Pb3ZrTi2O9", "space_group": "Cm", "property": "point defect", "of": {"defect": "Al on Ti's site", "site": ["Ti", "2a", 0.3055, 0, 0.8242]}, "method": {"name": "HSE06 supercell at one k-point, with the atoms held where r²SCAN left them after a search in PBEsol, and corrected for its size", "program": "VASP 6.6.1, with our DFT code for the band gap and the permittivities, and pydefect 0.10.1 for the correction", "known_error": "Only two deep acceptors' levels were checked, which were 0.06 and 0.13 eV deeper than measured; it binds localised holes less deeply than our study in r²SCAN, by up to 2 eV in the widest gaps."}, "notes": ["This Al has no valence electron left to give once the defect's charge is −1, so at +1 the further holes are on the host's atoms. Only the nearest neighbours are listed, so longer bonds may be left out.", "In such a compound of Pb and Ti, HSE06's gap may be too wide as well as too narrow, and the levels' depths err with it.", "The remaining notes are on the crystal's structure and ground state.", "The gap in r²SCAN is typically 20 to 30% too narrow, by our tests."], "caution": "Some of these results are doubtful; see the notes after them.", "values": {"host_band_gap_eV": 3.38, "stable_charges": null, "transition_levels": [{"charges": "+1/-1", "above_valence_band_eV": null, "below_conduction_band_eV": null}]}, "structure": {"cell": {"a": 10.277, "b": 5.603, "c": 7.035, "beta": 85.87}, "sites": [["Pb", "2a", 0, 0, 0], ["Pb", "2a", 0.3346, 0, 0.3257], ["Pb", "2a", 0.6577, 0, 0.6918], ["Zr", "2a", 0.976, 0, 0.4957], ["Ti", "2a", 0.3055, 0, 0.8242], ["Ti", "2a", 0.6511, 0, 0.1651], ["O", "2a", 0.1192, 0, 0.6615], ["O", "2a", 0.4409, 0, -0.0332], ["O", "2a", 0.7878, 0, 0.3039], ["O", "4b", 0.0345, 0.2623, 0.297], ["O", "4b", 0.1962, 0.2527, -0.0254], ["O", "4b", 0.358, 0.2449, 0.6414]], "relaxed_in": "r²SCAN", "starting_structure": "a calculated one from the Materials Project"}, "ground_state": {"method": "r²SCAN", "program": "our DFT code", "energy_above_hull_meV_per_atom": 20, "magnetic_order": "none"}, "notes_on_the_results": {"notes": ["Charges from +3 to −1 were calculated, in a supercell of 90 atoms whose images lie 10.3 Å apart. There, at one mean-value k-point, away from Γ, VASP relaxed 16 defect structures with PBEsol, and then, with r²SCAN, the best at each charge that the defect held. A relaxation stops, often at its first step in the second functional, once it is predicted to gain under 4 meV more in the first or 8 meV in the second, and that gain is counted. One that runs out of steps may have up to 50 meV left. The size correction (after Kumagai and Oba) uses a static permittivity of 22 to 172 by axis. Of two sites it is on the one that is lowest at a charge of −1, by 0.02 eV in PBEsol. Its other charges were started only there, and on another site its levels may differ.", "VASP then ran HSE06 on three of the defect's structures and on the perfect cell, with the atoms held. Those are the states that were stable in r²SCAN or might become so, and the hybrid hasn't tested any other charge. The valence-band top is the perfect cell's highest level, moved by r²SCAN's step from its k-point to the true top, and the gap of 3.4 eV is HSE06's by our DFT code. These values leave out spin–orbit coupling, which narrows the ground state's gap by 0.03 eV.", "As the Fermi level rises through the gap, the defect's charge seems to go from +1 to −1. (+1/−1) isn't settled: at a charge of 0, the study in r²SCAN, with self-interaction taken out, traps its hole, and the hybrid binds it less than that study does, and by under 0.6 eV if at all, on a structure from that study. Whatever that state's energy, the charges +1 and −1 cross 0.36 eV above the valence-band top and 3.03 eV below the conduction-band bottom, so the acceptor level is at least that deep. The charge of +1 may not be stable at all, since the state at a charge of 0 may lie lower.", "Counting from the valence-band top, the study from r²SCAN's energies, in the same gap, has (+1/0) unsettled at 0.06 eV; (0/−1) at 0.36 eV. That study's energy at a charge of 0 isn't plain r²SCAN's, whose self-interaction tends to spread a carrier. The trapped hole's energy is taken from its orbital, as calculated in the same structure without that carrier.", "At a charge of −1, it has 6 O at 1.88 to 2.09 Å, where Ti had 5 O at 1.77 to 2.05 Å. At a charge of +1, it has 6 O at 1.84 to 2.03 Å, where Ti had 5 O at 1.77 to 2.05 Å, and lies 0.4 Å off the site, and one O atom has moved 1.1 Å off its site, and two O have formed a bond of 1.52 Å.", "At a charge of +1, HSE06 leaves a force of 0.8 eV/Å, net of any in the perfect cell, on an atom, so that state might gain up to some tenths of an eV by relaxing. With self-interaction taken out, the study in r²SCAN traps a hole 0.36 eV from the valence-band top, at a charge of 0. Methods can differ by half an eV or more on such a carrier, even on one structure.", "These further numbers aren't settled. A state at a charge of 0 isn't counted, since a carrier is bound less than in r²SCAN with its self-interaction taken out. If it is counted, then by HSE06's own states, at +1, 0 and −1, the metastable (0/−1) lies 0.20 eV above the valence-band top."]}, "run_times": {"this_property": ["Our DFT code, r²SCAN single point (15 atoms, 48 k-points): 14 s on 4 vCPUs (Intel Xeon).", "Our DFT code, HSE06 single point with band energies (15 atoms, 48 k-points, bands at 4 k-points): 63 s on 16 vCPUs (AMD EPYC).", "Our DFT code, r²SCAN single point with band energies (15 atoms, 90 k-points, bands at 4 k-points): 22 s on 4 vCPUs (Intel Xeon).", "Our DFT code, r²SCAN DFPT Γ-point phonons, permittivity and Born charges with their ground state (15 atoms, 48 k-points, further k-points of its own for the field's response): 40 s on 16 vCPUs (AMD EPYC).", "Our DFT code, r²SCAN DFPT Γ-point phonons with their ground state (15 atoms, 240 k-points): 98 s on 16 vCPUs (AMD EPYC).", "pydefect, finite-size charge corrections, 26 runs: 2 to 6 s each on 4 vCPUs (AMD EPYC), summing to 88 s.", "Its runs, timed or not, include those on the perfect crystal, and the semilocal search for the defect's structures."]}}